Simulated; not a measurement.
{"formula": "Ba8Au2Ge", "space_group": "Cm", "property": "electric field gradients and quadrupole couplings", "method": {"name": "r²SCAN", "program": "dft", "known_error": "In our tests on 74 crystals, none a known magnet or with a U, 83 quadrupole couplings lay typically 10% from the measured ones, but small ones can be far off, and in four salts with nearly degenerate d orbitals Fe's Mössbauer splittings were mostly 1.6 to 3 times too large."}, "notes": ["The gradients are for atoms at rest. Vzz is the tensor's principal value of largest size. A coupling is the size of eQVzz/h, for the isotope's tabulated quadrupole moment Q (Stone, IAEA, INDC(NDS)-0833, 2021). A site's number counts its element's sites in the structure's order. The gradients are calculated with harder PAW data than usual, which can change the gradients at elements other than Au by about a tenth.", "Spin–orbit coupling is left out, which can move the gradients at and beside Au. In our tests it moved some heavy elements' by next to nothing, and Bi's in Bi₂Se₃ by over half.", "The gradients are those of the magnetic state, whose order, uneven filling of the orbitals or slight distortion can give a site a gradient or an asymmetry that the structure's symmetry forbids. Where it makes a site's atoms differ, the largest is given. An NQR line leaves out the hyperfine field of that order, which would split it.", "The remaining notes are on the crystal's structure and ground state.", "r²SCAN can give a metal moments that are too large, or that the real one lacks, and can choose the wrong order."], "caution": "Some of these results are doubtful; see the notes after them.", "values": {"sites": {"Ba1": {"Vzz_1e21_V_per_m2": 3.27, "asymmetry": 0.45, "isotope": "137Ba", "quadrupole_coupling_size_MHz": 18.7, "highest_NQR_line_MHz": 9.64}, "Ba2": {"Vzz_1e21_V_per_m2": 6.21, "asymmetry": 0.3, "isotope": "137Ba", "quadrupole_coupling_size_MHz": 35.5, "highest_NQR_line_MHz": 18.0}, "Ba3": {"Vzz_1e21_V_per_m2": -11.7, "asymmetry": 0.31, "isotope": "137Ba", "quadrupole_coupling_size_MHz": 66.8, "highest_NQR_line_MHz": 33.9}, "Ba4": {"Vzz_1e21_V_per_m2": -7.08, "asymmetry": 0.81, "isotope": "137Ba", "quadrupole_coupling_size_MHz": 40.4, "highest_NQR_line_MHz": 22.3}, "Ba5": {"Vzz_1e21_V_per_m2": -8.88, "asymmetry": 0.44, "isotope": "137Ba", "quadrupole_coupling_size_MHz": 50.7, "highest_NQR_line_MHz": 26.1}, "Ge": {"Vzz_1e21_V_per_m2": 3.37, "asymmetry": 0.09, "isotope": "73Ge", "quadrupole_coupling_size_MHz": 16.0, "highest_NQR_line_MHz": 2.66}}}, "structure": {"cell": {"a": 9.993, "b": 13.961, "c": 7.957, "beta": 107.3}, "sites": [["Ba", "2a", 0, 0, 0], ["Ba", "2a", 0.2775, 0, 0.5787], ["Ba", "4b", 0.1369, 0.3162, 0.7685], ["Ba", "4b", 0.3444, 0.3635, 0.3862], ["Ba", "4b", 0.433, 0.1407, 0.1432], ["Au", "4b", 0.143, 0.1768, 0.2929], ["Ge", "2a", 0.6654, 0, 0.038]], "relaxed_in": "r²SCAN", "starting_structure": "a calculated one from the Alexandria database"}, "ground_state": {"method": "r²SCAN", "program": "dft", "energy_above_hull_meV_per_atom": 91, "magnetic_order": "ferromagnetic", "kind_of_order_is_decided_in_this_method": false}, "notes_on_the_results": {"notes": ["By Löwdin's projections, Au's d orbitals hold 9.70 electrons, and dxy + dx²−y² − (dxz + dyz)/2 − dz² is −0.02, with z along the axis of Vzz. These counts move charge from anions to cations, so they compare only between sites with like neighbours, and to about 0.03 electron. A positive imbalance makes Vzz more positive, but uneven p orbitals, which aren't counted, often outweigh it.", "At Ba1, Ba2, Ba3, Ba4, Ba5 and Ge, a coarser mesh of k-points may change the gradient by up to a quarter, or by 0.04 × 10²¹ V/m² where it is small.", "Where the asymmetry is near 1, Vzz's sign and axis say little.", "The remaining notes are on the crystal's structure and ground state.", "The magnetic order is undecided, since the lowest states are too close to rank with confidence."]}, "run_times": {"this_property": ["r²SCAN single point with electric field gradients, with its SCF unconverged, 2 runs (11 atoms, spin-polarised, 800 eV cutoff): 23 min (200 k-points) and 38 min (392 k-points) on 16 vCPUs (Intel Xeon).", "r²SCAN single point with electric field gradients, 2 runs (11 atoms, spin-polarised, 800 eV cutoff): 36 min (200 k-points) and 41 min (392 k-points) on 32 vCPUs (Intel Xeon).", "r²SCAN single point (11 atoms, 200 k-points, spin-polarised): 38 min on 16 vCPUs (Intel Xeon).", "Together these used 67 vCPU-hours."]}}